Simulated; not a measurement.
{"formula": "NbRh3", "space_group": "Pm-3m", "property": "relaxed structure and ground state", "method": {"name": "r²SCAN+D3", "program": "dft", "in_general": "The crystal is relaxed with density functional theory in a plane-wave PAW code, using r²SCAN+D3, with spin. That is r²SCAN, a meta-GGA functional, with the D3(BJ) correction for dispersion forces. DFT starts from a learned potential's guess (PET-MAD or PET-OMat) where that lies near the starting structure, and from the starting structure too where the guess goes far. A few collinear magnetic orders are tried wherever a moment survives, and the relaxation keeps the starting symmetry unless such an order lowers it. All this is at 0 K, for perfectly ordered crystals, without zero-point energy, spin–orbit coupling or a Hubbard U. D3 adds an attraction between pairs of atoms, whose strength goes by their elements and their numbers of neighbours. It is used with Becke–Johnson damping and without its three-body term. D4 has one, but its pair terms differ too, since they depend on charges and have other fitted numbers. In the binding between layers, chains or molecules, that difference outweighed the triples in about half of 38 crystals that we compared. For some elements the pairs' strength can change abruptly with the number of neighbours, which put steps of up to 75 meV per atom in the energies of their measured crystals as we scaled the cells. Such steps turned up with Cr, Mn, Fe, Co, Ni, Ge, Mo, Tc, Ru, Pd, In, Sn, W, Re, Tl and Pb, though seldom with some of them."}, "values": {"volume_Å3_per_atom": 14.26, "density_g_per_cm3": 11.69, "formation_energy_eV_per_atom": -0.581, "band_gap_eV": 0.0, "magnetic_order": "none"}, "structure": {"cell": {"a": 3.849}, "sites": [["Nb", "1a", 0, 0, 0], ["Rh", "3c", 0, 0.5, 0.5]], "relaxed_in": "r²SCAN+D3", "starting_structure": "a measured one from the Crystallography Open Database", "before_relaxation": {"space_group": "Pm-3m", "cell": {"a": 3.857}, "sites": [["Nb", "1a", 0, 0, 0], ["Rh", "3c", 0, 0.5, 0.5]]}}, "measured": ["Measured at an unlisted temperature: a = 3.857 Å (Transactions of the Metallurgical Society of AIME 230, 1250, 1964; COD 1539040). The relaxed volume is 0.6% smaller."], "notes_on_the_results": {"notes": ["Relaxed NbRh₃: space group Pm-3m, 4 atoms in the primitive cell, 14.26 Å³ per atom, 11.69 g/cm³", "Neighbours: Nb has 12 Rh at 2.72 Å [cuboctahedron]. Rh has 4 Nb at 2.72 Å and 8 Rh at 2.72 Å [cuboctahedron]. The shortest Nb–Nb distance is 3.85 Å.", "Formation energy: −0.581 eV per atom, from bcc Nb (space group Im-3m) and fcc Rh (space group Fm-3m).", "Magnetism: no moments. No lower state came from starting with parallel spins.", "Band gap (r²SCAN+D3): none, so it is a metal. The density of states at the Fermi level, averaged over about 0.1 eV, is 0.49 per eV per atom."]}, "run_times": {"this_calculation": ["r²SCAN+D3 single point, 4 runs (4 atoms): from 3 s (9×9×9 k-mesh, light settings) to 10 s (9×9×9 k-mesh, spin-polarised, light settings) on 4 vCPUs, summing to 24 s.", "r²SCAN+D3 relaxation, 2 runs (4 atoms): 15 s (686 k-points, 5 steps) and 40 s (3,456 k-points, 4 steps) on 4 vCPUs (Intel Xeon).", "r²SCAN+D3 single point with band energies (4 atoms, 686 k-points, bands at 140 k-points): 4 s on 4 vCPUs (AMD EPYC).", "s-dftd3, D3 dispersion energies at several volumes (4 atoms): 1 s on 4 vCPUs (AMD EPYC).", "Together these used 5.6 vCPU-minutes."]}}